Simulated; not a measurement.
{"formula": "V5WAl2", "space_group": "P-4m2", "property": "altermagnetism and spin splitting", "method": {"name": "r²SCAN", "program": "dft", "known_error": "Its classing of a given order agreed with a second analysis for all 137 antiferromagnets in our tests, so it is as sure as the calculated order and structure."}, "notes": ["The values leave out spin–orbit coupling.", "The remaining notes are on the crystal's structure and ground state.", "r²SCAN can give a metal moments that are too large, or that the real one lacks, and can choose the wrong order."], "structure": {"cell": {"a": 4.753, "c": 4.965}, "sites": [["V", "1a", 0, 0, 0], ["V", "4k", 0.2384, 0.5, 0.2616], ["W", "1d", 0, 0, 0.5], ["Al", "2g", 0, 0.5, 0.7599]], "relaxed_in": "r²SCAN", "starting_structure": "a calculated one from the Open Quantum Materials Database"}, "values": {"is_altermagnet": false, "largest_spin_moment_within_a_sphere_μB": 0.71}, "ground_state": {"method": "r²SCAN", "program": "dft", "energy_above_hull_meV_per_atom": 84, "magnetic_order": "antiferromagnetic"}, "notes_on_the_results": {"notes": ["In the calculated order, spins are opposed in all of the V1–V1 pairs at 4.75 Å and in none at 4.96 Å. An element's sites are numbered as they come in the structure. The real crystal's pattern can be another.", "It isn't an altermagnet, since a translation takes one spin's atoms to the other's, which makes the two spins' bands the same at every k-point. None of the orders that were searched is one."]}}